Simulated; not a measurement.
{"series": "The residual resistivity of W2N (fcc metal with ordered N in half of its octahedral holes) with H on sites of N", "what_changes": "their number", "about": "These values are gathered from the members' own records, and the series may have further members that aren't given here. A pair of members is compared in the methods that have both. The methods disagree on it if two put it in opposite orders, each by more than any stated margin, and it's otherwise too close to tell if one is within that margin. Signs are counted likewise. A percentage is null where the mean size is within the margin. Agreement between methods doesn't show that they're right.", "quantities": [{"quantity": "the residual resistivity, in µΩ·cm", "methods_and_checks": ["The Kubo–Greenwood formula on plane-wave DFT in VASP, with our own extrapolation from an added scattering rate η to none, in three random supercells of about 200 sites, with their atoms at rest after relaxations by a learned potential and then PBEsol. The cells' scatter leaves a value unsure by several per cent or more, in all the methods alike, so close members' order is unsure. We didn't calculate whether a crystal would hold so much disorder. We compared about 680 of our results with about 3 defects for each 100 sites, in PBEsol, with the dilute limit by another method and program, which they needn't match exactly. In hosts with ample carriers, about 530 defects with no spin gave a median of 0.99 times that limit, with four fifths between 0.78 and 1.22 times, and all between 0.3 and 2.5. Another 70 weak scatterers, whose limit is under 5 µΩ·cm, gave 0.8 to 2.3 times, and 34 that were run with spin 0.2 to 1.9. In semimetals and other hosts with few carriers, 46 gave 0.1 to 3.3 times. That leaves out the cases that we call unresolved and ten whose guests lay in another place, and no larger amount was compared. The functionals share these errors, so their spread is no bound on them. This method narrowly passed its lab check on crystals. r²SCAN (or PBEsol, for three with moments) was off by a factor of 1.32 on average, where our limit for passing is 1.35, against the measured residual resistivities of 21 crystals with 2 to 26% of vacancies or solutes. It gave 0.6 to 1.3 times the measured value, but 3.5 times for one nitride whose perfect crystal is unstable. It put in the right order all ten pairs that differ only in amount, and whose measured values differ by over 20%. None had interstitials or exchanged atoms, and none was of NiAl, TiN, Ru, Mo, Rh or Ir."], "members": [{"member": "3.1 for each 100 of all its sites, which is 9% of its N sites", "note": "In our other runs this crystal has imaginary harmonic phonons in PBEsol, though those hadn't converged with their meshes, and the perfect supercell's atoms moved little here. ", "r²SCAN": 35.8, "PBEsol": 34.4, "LDA": 34.3}, {"member": "6.2 for each 100 of all its sites, which is 19% of its N sites", "note": "In our other runs this crystal has imaginary harmonic phonons in PBEsol, though those hadn't converged with their meshes, and the perfect supercell's atoms moved little here. ", "r²SCAN": 57.3, "PBEsol": 54.7, "LDA": 54.1}, {"member": "12.0 for each 100 of all its sites, which is 36% of its N sites", "note": "In our other runs this crystal has imaginary harmonic phonons in PBEsol, though those hadn't converged with their meshes, and the perfect supercell's atoms moved little here. ", "r²SCAN": 82.4, "PBEsol": 78.6, "LDA": 77.8}], "agreement": {"margin": 2.0, "all methods": {"on_each_member's_sign": {"agree": 3, "disagree": 0}, "on_each_pair's_order": {"agree": 3, "disagree": 0}}, "PBEsol against r²SCAN": {"on_each_member's_sign": {"agree": 3, "disagree": 0}, "on_each_pair's_order": {"agree": 3, "disagree": 0}, "mean_difference": -2.6, "mean_absolute_difference_as_percent_of_the_mean_size": 4.4, "mean_absolute_difference_in_changes_between_members_as_percent_of_their_mean_size": 5.2}, "LDA against r²SCAN": {"on_each_member's_sign": {"agree": 3, "disagree": 0}, "on_each_pair's_order": {"agree": 3, "disagree": 0}, "mean_difference": -3.1, "mean_absolute_difference_as_percent_of_the_mean_size": 5.3, "mean_absolute_difference_in_changes_between_members_as_percent_of_their_mean_size": 6.7}}}]}